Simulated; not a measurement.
{"formula": "Ba2Sr5B4S13", "space_group": "C2/c", "property": "refractive index and optical absorption", "method": {"name": "r²SCAN by independent particles, moved to HSE06's gap, without excitons, local fields, phonons or spin–orbit coupling", "program": "dft", "known_error": "In our tests on 54 crystals with direct gaps over 1.2 eV, it missed the refractive index measured below the gap by 3% on average, while Abbe numbers were about a quarter too high, and absorption near the edge was often only half the measured."}, "notes": ["The onsets share the error of HSE06's gap. In our tests on 150 semiconductors to which it gave 1 to 4 eV, HSE06 missed the measured gap by 0.3 eV on average, and was up to about 1 eV too narrow in ionic ones.", "Coordinates of k are in the reciprocal axes of the conventional cell.", "The remaining notes are on the crystal's structure and ground state.", "The gap in r²SCAN is typically 20 to 30% too narrow, by our tests."], "values": {"refractive_index_at_long_wavelengths": 2.14, "electronic_permittivity": 4.57, "refractive_index_at_589_nm": 2.22, "refractive_index_at_589_nm_by_polarisation": {"at 22° from c": 2.2, "at 22° from a": 2.2, "along b": 2.26}, "birefringence_at_long_wavelengths": 0.06, "birefringence_at_589_nm": 0.065, "abbe_number": 18, "onset_of_direct_absorption_at_1_per_μm_eV": 3.64, "onset_above_band_gap_eV": 0.15, "onset_of_direct_absorption_at_10_per_μm_eV": 3.97, "direct_absorption_at_589_nm_per_μm": 0, "efficiency_of_an_ideal_solar_cell_0.5_μm_thick_by_direct_absorption_percent": 0.9}, "structure": {"cell": {"a": 9.906, "b": 23.454, "c": 9.888, "beta": 90.11}, "sites": [["Ba", "4e", 0, 0.0089, 0.25], ["Ba", "4e", 0, 0.3297, 0.25], ["Sr", "4e", 0, 0.5018, 0.25], ["Sr", "8f", 0.1071, 0.1715, 0.9754], ["Sr", "8f", 0.2259, 0.3273, 0.6432], ["B", "8f", 0.0981, 0.3831, 0.9275], ["B", "8f", 0.1785, 0.1151, 0.6508], ["S", "4e", 0, 0.1997, 0.25], ["S", "8f", 0.0494, 0.4186, 0.5058], ["S", "8f", 0.0947, 0.0777, 0.5141], ["S", "8f", 0.1023, 0.3044, 0.9321], ["S", "8f", 0.1811, 0.194, 0.6486], ["S", "8f", 0.2333, 0.4213, 0.8442], ["S", "8f", 0.2471, 0.0799, 0.7983]], "relaxed_in": "r²SCAN", "starting_structure": "a calculated one from the Materials Project"}, "ground_state": {"method": "r²SCAN", "program": "dft", "energy_above_hull_meV_per_atom": 0, "magnetic_order": "none"}, "notes_on_the_results": {"notes": ["Every transition is moved up by 0.63 eV, which makes the least direct gap 3.51 eV, as in HSE06. That is also its band gap, to within 0.02 eV.", "The transition across r²SCAN's least direct gap, at a point near k = (0, 0, 0.17), is weak: its Kane energy 2|p|²/m is 0.02 eV, as a mean over polarisations. The first transition at that point whose mean Kane energy is 1 eV or more lies 1.21 eV higher.", "Some polarisation reaches 1 per μm at 3.57 eV, and at 3.69 eV all of them do, a spread of 0.12 eV. The first polarisation lies at 33° from c and the last at 37° from a, 86° apart.", "Up to 11 eV, the mean ε₂, smoothed by 0.1 eV, has peaks of 6.9 at 7.4 eV and 5.6 at 9.2 eV."]}, "run_times": {"this_property": ["HSE06 single point with band energies (48 atoms, 6 k-points, bands at 7 k-points): 63 s on 32 vCPUs (AMD EPYC).", "r²SCAN single point with independent-particle optics (48 atoms, 16 k-points, 8-point k-mesh for the optics, 440 bands, k·p interpolation between the k-points): 2.1 min on 16 vCPUs (AMD EPYC).", "r²SCAN single point with independent-particle optics (48 atoms, 16 k-points, 1 k-point for the optics, 163 empty bands): 43 s on 16 vCPUs (AMD EPYC).", "Together these used 78 vCPU-minutes."]}}